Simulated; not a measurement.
{"formula": "BaMnS3", "space_group": "C2/c", "property": "a calculation that gave no result", "of": {"calculation": "magnetocrystalline anisotropy", "settings": {"functional": "r2SCAN", "self-consistent": false}}, "method": {"name": "magnetocrystalline anisotropy, for the crystal as relaxed in r²SCAN", "program": "dft"}, "notes": ["The remaining notes are on the crystal's structure and ground state.", "r²SCAN can choose the wrong magnetic order, or give one to a crystal that really has none."], "caution": "The crystal's structure or ground state is in some doubt; see the notes after the results.", "structure": {"cell": {"a": 6.718, "b": 11.58, "c": 5.799, "beta": 95.71}, "sites": [["Ba", "4e", 0, 0.3317, 0.25], ["Mn", "4a", 0, 0, 0], ["S", "4e", 0, 0.8402, 0.25], ["S", "8f", 0.2393, 0.0787, 0.2778]], "relaxed_in": "r²SCAN", "starting_structure": "a calculated one from the Open Quantum Materials Database"}, "ground_state": {"method": "r²SCAN", "program": "dft", "energy_above_hull_meV_per_atom": 0, "magnetic_order": "antiferromagnetic"}, "notes_on_the_results": {"notes": ["The anisotropy is not settled, since the spins' response to spin–orbit coupling comes out unstable. An unstable response may be the method's fault, or the calculated collinear order may be no minimum.", "The remaining notes are on the crystal's structure and ground state.", "Without a U, the gap in r²SCAN of a compound with moments on an open d shell can be several times too narrow."]}, "run_times": {"this_calculation": ["r²SCAN single point with force-theorem magnetic anisotropy, stopped by an error, 3 runs (20 atoms, 40 k-points, spin-polarised): 47 to 78 s each on 16 vCPUs (AMD EPYC), summing to 3.1 min."]}}